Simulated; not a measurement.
{"formula": "Y4AlS3", "space_group": "Cmmm", "property": "optical response and colour of a metal", "method": {"name": "r²SCAN", "program": "dft", "known_error": "In our tests on 21 metals, its reflectance near 633 nm missed the measured one by 4 percentage points in the median, but by 19 to 28 in copper, TiN and AuAl₂, and in an earlier test by 38 in VN."}, "notes": ["The spectrum is that of independent particles, without local fields or spin–orbit coupling. The free electrons' damping isn't calculated, but taken as 0.1 eV. The transitions between bands are smeared by 0.1 eV, and their lifetimes, which would smooth peaks and dips, are left out.", "A reflectance is a flat surface's at normal incidence, and the colour is that of its mirror reflection in daylight. They and ε are means over polarisations. The film is free-standing and has that mean ε, and the sunlight is AM1.5G. The sphere is far smaller than the wavelength, and a value for a range is a mean over photon energy.", "The lowest plasmon is taken as the first energy at which ε₁ rises through zero with an ε₂ under 2, or under 5 if that zero is sharp. The strongest peak of energy loss can lie far higher. Over 8 eV ε₁ often grazes zero, so the plasmon can be many eV wide, and another zero could have counted. Its energy hasn't been tested against measurement."], "values": {"unscreened_plasma_energy_of_free_electrons_eV": 3.56, "least_unscreened_plasma_energy_over_polarisations_eV": 3.09, "polarisation_of_plasmon_and_onset": "along b", "lowest_plasmon_eV": 12.58, "interband_onset_eV": null, "reflectance_percent": {"450 nm": 37, "550 nm": 41, "633 nm": 46, "650 nm": 47}, "permittivity_at_633_nm": {"ε1": -1.1, "ε2": 11}, "interband_ε2": {"0.5 eV": 28, "0.75 eV": 22, "1 eV": 20, "1.25 eV": 17, "1.5 eV": 13, "2 eV": 10, "3 eV": 6.6, "5 eV": 5.2}, "plasmonic_quality_−ε1/ε2_at_633_nm": 0.11, "colour_CIELAB": {"L*": 70, "a*": 3, "b*": 5, "C*": 6}, "sunlight_absorbed_by_an_opaque_piece_percent": 51, "daylight_through_a_10_nm_film_percent": 44, "width_of_hyperbolic_range_eV": 0.0, "absorption_of_a_small_sphere_in_water_um2_per_um3": {"400 to 700 nm": 27, "700 to 1350 nm": 9.5}, "mean_interband_ε2_from_800_to_2500_nm": 19}, "structure": {"cell": {"a": 8.18, "b": 11.398, "c": 3.897}, "sites": [["Y", "4g", 0.2421, 0, 0], ["Y", "4j", 0, 0.25, 0.5], ["Al", "2c", 0.5, 0, 0.5], ["S", "2d", 0, 0, 0.5], ["S", "4e", 0.25, 0.25, 0]], "relaxed_in": "r²SCAN", "starting_structure": "a calculated one from the Alexandria database"}, "ground_state": {"method": "r²SCAN", "program": "dft", "energy_above_hull_meV_per_atom": 72, "magnetic_order": "none"}, "notes_on_the_results": {"notes": ["The free electrons' plasma energy is 3.56 eV (3.5 along a, 4.0 along b and 3.1 along c). The plasmon is given for light polarised along b, where the crystal conducts best. That polarisation's ε₁ first rises through zero at 1.50 eV, but with an ε₂ of 13 that is too damped to count as a plasmon. The lowest zero that is sharp, or has little loss, is the plasmon at 12.58 eV.", "For light polarised along b, the ε₂ of the transitions between bands is already over 1 at 0.3 eV, the lowest energy that is looked at, so no onset is given. A clear window, in which it stays under 1 just above the plasmon, is looked for only where the plasmon lies under 5 eV.", "At 633 nm, by axis, ε is 0.29 + 9.9i along a, −0.17 + 12i along b and −3.5 + 9.8i along c. Depending on the polarisation, it reflects 41% along a, 45% along b and 51% along c, a contrast of 10 points.", "Between 0.5 and 5 eV, a small sphere of it in water absorbs with its most prominent peak at 3.16 eV, where its cross-section for each volume is 46 μm² per μm³ and ε is −0.65 + 5.0i for the polarisation that absorbs most. The sphere's plasmon needs ε₁ near −3.5 and a small ε₂.", "From 1.50 eV to 2.92 eV, ε₁ is negative for one polarisation and positive for another, and that is the widest of several such stretches. But to count as hyperbolic it has to be larger in size than ε₂ in both, and no such range is 0.05 eV wide. Within that stretch it comes nearest at 2.72 eV, where ε is 0.66 + 7.5i along a, −1.1 + 8.1i along b and 1.2 + 6.7i along c."]}, "run_times": {"this_property": ["r²SCAN single point with independent-particle optics (8 atoms, 324 k-points, 106 bands, k·p interpolation between the k-points): 57 s on 4 vCPUs (AMD EPYC)."]}}